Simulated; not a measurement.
{"formula": "Pd3Ag2Au6", "space_group": "C2/m", "property": "orbital make-up of the electronic states", "method": {"name": "r²SCAN, with Löwdin's projections of the states", "program": "our DFT code", "known_error": "In our tests on 61 crystals, our DFT code and VASP agreed within 0.05 eV on a centre and 1 point on a share nine times in ten, but another choice of orbitals often changes a share by 10 to 60% of itself, and typically moves a centre by 0.1 eV, or by 0.3 for an early metal's d and 0.7 for a metal's p."}, "notes": ["Our DFT code projects the states on free atoms' orbitals, made orthogonal by Löwdin's method, and our own script averages over energy, so counts and shares are approximate.", "A shell's centre is the mean energy of the middle 80% of its filled states, over all its element's atoms, and its marks are the means around their 10% and 90% points. Its count includes its share of the bonds, so a formally empty shell has one too.", "Energies are from the Fermi level, and states are counted down to −12 eV. A shell may have gaps between its marks, so its centre is a mean and needn't be a level. Weight in a distant band can pull a mark far out, and the centre too.", "Densities of states are of both spins, and are converged to about 5%, except beside narrow peaks and in dips. Those at the Fermi level are averaged over about 0.1 eV, so beside a steep edge they take in its tail.", "These states are calculated without spin–orbit coupling, which would split Au 5d."], "caution": "Some of these results are doubtful; see the notes after them.", "structure": {"cell": {"a": 9.035, "b": 4.08, "c": 10.31, "beta": 105.06}, "sites": [["Pd", "2a", 0, 0, 0], ["Pd", "4i", 0.0916, 0, 0.6349], ["Ag", "4i", 0.1807, 0, 0.2736], ["Au", "4i", 0.2725, 0, 0.9078], ["Au", "4i", 0.365, 0, 0.5447], ["Au", "4i", 0.454, 0, 0.1826]], "relaxed_in": "r²SCAN", "starting_structure": "a calculated one from the Alexandria database"}, "values": {"filled_shells": {"Pd 4d": {"electrons_per_atom": 9.5, "centre_eV": -2.15, "lower_mark_eV": -4.9, "upper_mark_eV": -0.9}, "Ag 4d": {"electrons_per_atom": 9.9, "centre_eV": -4.42, "lower_mark_eV": -6.0, "upper_mark_eV": -2.5}, "Au 5d": {"electrons_per_atom": 9.8, "centre_eV": -4.16, "lower_mark_eV": -6.0, "upper_mark_eV": -1.9}}, "states_at_the_fermi_level_per_eV_per_atom": 0.24, "mean_states_per_eV_per_atom_in_ranges_from_the_fermi_level": {"−1.5 to 0 eV": 1.01, "−0.3 to 0 eV": 0.24, "0 to 0.3 eV": 0.26, "0 to 1.5 eV": 0.27}, "shares_at_the_fermi_level_percent": {"Pd 4d": 30, "Au 5d": 15, "Ag 4d": 3, "the rest": 52}, "states_at_the_fermi_level_per_eV_per_atom_of_its_element": {"Pd 4d": 0.26, "Ag 4d": 0.041, "Au 5d": 0.066}}, "ground_state": {"method": "r²SCAN", "program": "our DFT code", "energy_above_hull_meV_per_atom": 0, "magnetic_order": "none"}, "notes_on_the_results": {"notes": ["Within 1.5 eV of the Fermi level the density of states, per eV and atom and averaged over about 0.1 eV, is highest (2.25) at −1.20 eV. Within 1.5 eV of the Fermi level it is lowest (0.24) at −0.05 eV.", "The rest of the states lies in shells that aren't named, such as most elements' outer s, or in no orbital, as between the atoms. At the Fermi level it is so large that the named shells are a poor description. Most metals' empty p shells aren't projected on, so their neighbours' counts and shares take in part of that weight."]}, "run_times": {"this_property": ["Our DFT code, r²SCAN single point with density of states (11 atoms, 400 k-points, 2,268-point k-mesh for the density of states): 76 s on 16 vCPUs (AMD EPYC)."]}}